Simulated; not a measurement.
{"formula": "MnGa4", "space_group": "Im-3m", "property": "magnetic ground state among collinear orders", "method": {"name": "r²SCAN", "program": "dft", "known_error": "On metals of V to Ni other than oxides and halides in our tests, it told rightly whether a magnet has a net moment or is an antiferromagnet in 82 of 96, made strong magnets' net moments 14% too large on average, and gave moments to 13 of 22 that have no magnetic order."}, "notes": ["The moments are spins alone, and a site's is that within a sphere whose radius is about 0.4 of its atom's shortest bond.", "r²SCAN can give a metal moments that are too large, or that the real one lacks, and can choose the wrong order."], "caution": "Some of these results are doubtful; see the notes after them.", "values": {"magnetic_order": "antiferromagnetic", "kind_of_order_is_decided_in_this_method": true, "net_moment_μB_per_formula_unit": 0.0, "site_moments_μB": {"Mn": [1.9, -1.9]}, "list_of_orders": [{"order": "the ground state's order (spins opposed in all of the Mn–Mn pairs at 4.80 Å and none at 5.54 Å)", "energy_meV_per_magnetic_atom": -143}, {"order": "parallel spins (1.1 μB on Mn)", "energy_meV_per_magnetic_atom": 0}, {"order": "spins opposed in half of the Mn–Mn pairs at 4.80 Å and 2/3 at 5.54 Å", "energy_meV_per_magnetic_atom": 7.1}, {"order": "spins opposed in half of the Mn–Mn pairs at 4.80 Å and all at 5.54 Å (1.4 μB on Mn)", "energy_meV_per_magnetic_atom": 98}]}, "structure": {"cell": {"a": 5.568}, "sites": [["Mn", "2a", 0, 0, 0], ["Ga", "8c", 0.25, 0.25, 0.25]], "relaxed_in": "r²SCAN", "starting_structure": "a calculated one from the Materials Project"}, "measured": ["The measured magnetic order is antiferromagnetic, with antiparallel moments at the cell's corners and centre, at 1.5 K, by neutron powder diffraction (Verchenko et al., arXiv:1802.03256, 2018).", "The measured ordered moment of its Mn atoms is 0.8 μB, at 1.5 K, by neutron powder diffraction, on a polycrystal (Verchenko et al., arXiv:1802.03256, 2018).", "A real order can be non-collinear, or repeat over a longer distance than any of the few arrangements that are calculated.", "An ordered moment that is measured by neutrons includes the orbital part, and in an antiferromagnet is lowered by zero-point fluctuations of the spins, while a calculated one is the spin within a sphere."], "ground_state": {"method": "r²SCAN", "program": "dft", "energy_above_hull_meV_per_atom": 0}, "notes_on_the_results": {"notes": ["By their coarse meshes of k-points, the list's energies can be several meV off.", "One compound that might be among its lowest competing phases, Mn₆Ga₂₉ (from the Materials Project, space group P-1, with 70 atoms in its primitive cell), went uncalculated, so the energy above the hull may be too low.", "Spins are opposed in all of the Mn–Mn pairs at 4.82 Å and in none at 5.57 Å. The spins form alternating (100) layers, 2.8 Å apart.", "This is the lowest state found from nine collinear starts. The list's distances and energies, per Mn, are from rougher runs with fewer k-points, on the structure relaxed from parallel spins. With the two compared states relaxed and with the full k-points, this state lies 148 meV per Mn below parallel spins. The list leaves out the state without moments, which lies at +159."]}}